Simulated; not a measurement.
{"formula": "Mg6Zn5Al", "space_group": "Cmmm", "property": "Bader charges", "method": {"name": "r²SCAN, with Bader's analysis of the density", "program": "our DFT code", "known_error": "In our tests on over 100 crystals, our DFT code's and VASP's mean charges of an element differed by 0.01 e in the median, and by about 0.3 e at most, in perchlorates, where our DFT code's match a calculation with all the electrons."}, "notes": ["Sites are numbered by element in the order of the structure's list, and are given only where an element's atoms differ by 0.05 e or more.", "A Bader charge is not an oxidation state: in a salt it's usually smaller, and in an alloy it also counts how the atoms share the space.", "Our own script averages the atoms' charges, and gives any maximum of the density on a bond between two like atoms of a non-metal or metalloid to those atoms.", "Electrons between the atoms, as in an electride, count as an atom's unless the density has a maximum there."], "values": {"mean_charges_e": {"Mg": 1.54, "Zn": -1.55, "Al": -1.48}, "charges_of_unlike_sites_e": {"Zn1": -1.49, "Zn2": -1.6, "Zn3": -1.53}, "mean_basin_volumes_Å3": {"Mg": 6.4, "Zn": 28.6, "Al": 30.7}}, "structure": {"cell": {"a": 4.532, "b": 13.635, "c": 6.873}, "sites": [["Mg", "4k", 0, 0, 0.2351], ["Mg", "8n", 0, 0.3302, 0.2497], ["Zn", "2b", 0.5, 0, 0], ["Zn", "4i", 0, 0.1688, 0], ["Zn", "4j", 0, 0.1576, 0.5], ["Al", "2c", 0.5, 0, 0.5]], "relaxed_in": "r²SCAN", "starting_structure": "a calculated one from the Alexandria database"}, "ground_state": {"method": "r²SCAN", "program": "our DFT code", "energy_above_hull_meV_per_atom": 69, "magnetic_order": "none"}, "run_times": {"this_property": ["Our DFT code, r²SCAN single point with Bader charges (12 atoms, 432 k-points): 13 s on 16 vCPUs (AMD EPYC)."]}}